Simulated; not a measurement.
{"formula": "Ba3B2N4", "space_group": "P2_12_12_1", "property": "electronic permittivity and Born charges", "method": {"name": "HSE06 perturbation theory, with the ions held, on the structure from r²SCAN", "program": "dft", "known_error": "In our tests of HSE06 on 19 crystals without moments, the electronic permittivity was typically 2% from the measured one, and at worst 35% too low."}, "notes": ["The indices and the reflectance, at normal incidence, hold well below the gap and above the vibrations, and the polarisability is by Clausius and Mossotti's relation. A single permittivity is a mean over directions, and the single index and the reflectance follow from the mean electronic permittivity. The principal indices are listed lowest first, and the birefringence is their spread.", "Tensors have x along a and y in the plane of a and b, and a Born tensor is that of the atom at its site's listed position, with a row for each direction of the field. An element's sites are numbered in the structure's order.", "The structure's stability wasn't tested in HSE06.", "The remaining notes are on the crystal's structure and ground state.", "The gap in r²SCAN is typically 20 to 30% too narrow, by our tests."], "values": {"electronic_permittivity": 4.01, "refractive_index": 2.0, "principal_refractive_indices": [1.95, 1.977, 2.077], "birefringence": 0.128, "reflectance_below_the_gap": 0.111, "electronic_polarisability_Å3_per_formula_unit": 20.8, "electronic_permittivity_tensor": [[3.91, 0, 0], [0, 4.32, 0], [0, 0, 3.8]], "born_charges_e": [{"site": "Ba1", "mean": 2.82, "tensor": [[2.57, -0.25, -0.11], [-0.12, 3.1, -0.06], [0.04, -0.06, 2.8]]}, {"site": "Ba2", "mean": 2.58, "tensor": [[2.68, 0.04, -0.15], [0.08, 2.41, -0.17], [0.03, -0.13, 2.64]]}, {"site": "Ba3", "mean": 2.52, "tensor": [[2.57, 0.05, 0.04], [-0.05, 2.38, -0.01], [-0.13, 0.18, 2.61]]}, {"site": "B1", "mean": 0.88, "tensor": [[0.45, 1.35, 0.22], [1.38, 2.32, 0.49], [0.21, 0.47, -0.13]]}, {"site": "B2", "mean": 0.82, "tensor": [[0.33, -1.33, 0.34], [-1.29, 2.36, -0.67], [0.27, -0.56, -0.22]]}, {"site": "N1", "mean": -2.37, "tensor": [[-2.05, 0.51, -0.04], [0.66, -3.12, 0.19], [-0.04, 0.23, -1.93]]}, {"site": "N2", "mean": -2.36, "tensor": [[-2.04, 0.51, -0.08], [0.5, -3.18, 0.19], [-0.14, 0.21, -1.86]]}, {"site": "N3", "mean": -2.43, "tensor": [[-2.25, 0.58, 0.27], [0.57, -3.04, -0.28], [0.28, -0.07, -2.0]]}, {"site": "N4", "mean": -2.47, "tensor": [[-2.27, -0.66, -0.33], [-0.55, -3.22, -0.17], [-0.23, -0.3, -1.92]]}]}, "structure": {"cell": {"a": 4.261, "b": 11.063, "c": 14.795}, "sites": [["Ba", "4a", 0.0982, 0.1878, 0.386], ["Ba", "4a", 0.1488, 0.4628, 0.8296], ["Ba", "4a", 0.2263, 0.345, 0.093], ["B", "4a", 0.0952, 0.0002, 0.0209], ["B", "4a", 0.234, 0.1421, 0.7614], ["N", "4a", 0.0678, 0.3995, 0.4954], ["N", "4a", 0.0912, 0.2466, 0.7422], ["N", "4a", 0.148, 0.9662, 0.2839], ["N", "4a", 0.2142, 0.1112, 0.0367]], "relaxed_in": "r²SCAN", "starting_structure": "a measured one from the Crystallography Open Database"}, "ground_state": {"method": "r²SCAN", "program": "dft", "energy_above_hull_meV_per_atom": 0, "magnetic_order": "none"}, "run_times": {"this_property": ["HSE06 single point (36 atoms, 6 k-points): 36 s on 16 vCPUs (AMD EPYC).", "HSE06 DFPT permittivity and Born charges with their ground state (36 atoms, 6 k-points, further k-points of its own for the field's response): 88 s on 32 vCPUs (AMD EPYC).", "Together these used 57 vCPU-minutes."]}}